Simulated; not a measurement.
{"formula": "HoVO4", "space_group": "I4_1/amd", "property": "elastic stiffness", "method": {"name": "r²SCAN, from the stresses under strains of about 1% with the atoms relaxed, at 0 K", "program": "our DFT code", "known_error": "In our tests of r²SCAN on semiconductors and insulators without moments, the bulk modulus was typically 6% from the measured one (167 crystals), and the shear modulus 4%, mostly too high (57)."}, "notes": ["The constants are the independent ones, in Voigt's notation, with x along a and y in the plane of a and b.", "The first three moduli are a polycrystal's, as Hill's means of Reuss's and Voigt's bounds, and they give the sound speeds and the Debye temperature. The hydrostatic bulk modulus is a single crystal's, in the limit of zero pressure. The minimum conductivity is Cahill's estimate of what vibrations alone would carry in the same solid fully disordered, at high temperature, and isn't the crystal's.", "An elastically stable crystal can still have unstable vibrations.", "With 4f held in the core, any softening from those electrons' order or their response to a strain is left out. In our tests on 19 such crystals of trivalent lanthanides, eight of them elements, the bulk modulus was typically 4% from the measured one.", "The remaining notes are on the crystal's structure and ground state.", "Ho is calculated as trivalent, with its 4f electrons held in the core, so their moment and levels are left out. Its PAW file is pslibrary's, regenerated with an added f projector that was set by agreement with VASP.", "The gap in r²SCAN is usually too narrow, but the 4f levels that are left out, above all Pr's and Tb's, can really lie inside a wide gap, and make the real one narrower still."], "caution": "Some of these results are doubtful; see the notes after them.", "values": {"bulk_modulus_GPa": 148, "shear_modulus_GPa": 56.1, "young_modulus_GPa": 149, "poisson_ratio": 0.33, "elastically_stable": true, "elastic_constants_GPa": {"C11": 269, "C12": 52.8, "C13": 92.1, "C33": 334, "C44": 50.7, "C66": 19.6}, "density_g_per_cm3": 5.92, "hydrostatic_bulk_modulus_GPa": 146, "bulk_modulus_bounds_GPa": [146, 150], "shear_modulus_bounds_GPa": [45.7, 66.6], "universal_anisotropy_index": 2.3, "bulk_over_shear_modulus": 2.63, "young_moduli_along_x_y_z_GPa": [241, 241, 281], "linear_compressibilities_along_x_y_z_per_TPa": [2.67, 2.67, 1.52], "longitudinal_sound_speed_km_per_s": 6.13, "transverse_sound_speed_km_per_s": 3.08, "mean_sound_speed_km_per_s": 3.45, "debye_temperature_K": 436, "minimum_lattice_thermal_conductivity_W_per_m_K": 1.2}, "measured": ["The measured bulk modulus is 143 GPa, at room temperature, by x-ray diffraction under pressure (quoted by Errandonea and Garg, arXiv:1805.12418, 2018).", "The measured elastic constants are C₁₁ = 246.4 GPa, C₃₃ = 310.5 GPa, C₄₄ = 48.5 GPa and C₆₆ = 16.1 GPa (quoted by Errandonea and Garg, arXiv:1805.12418, 2018).", "A bulk modulus that is fitted to volumes under pressure depends on how fast the fit lets it rise with pressure, and can be off by several per cent. At room temperature it also tends to lie below its value at 0 K.", "Crystals usually soften as they warm, so a modulus that is measured at room temperature tends to lie below the true one at 0 K.", "Measured: C11 246.4 GPa.", "Measured: C33 310.5 GPa.", "Measured: C44 48.5 GPa.", "Measured: bulk modulus 143 GPa (powder, high-pressure X-ray diffraction in argon)."], "structure": {"origin_choice": 2, "cell": {"a": 7.09, "c": 6.25}, "sites": [["Ho", "4a", 0, 0.75, 0.125], ["V", "4b", 0, 0.25, 0.375], ["O", "16h", 0, 0.0653, 0.2001]], "relaxed_in": "r²SCAN", "starting_structure": "a measured one from the Crystallography Open Database"}, "ground_state": {"method": "r²SCAN", "program": "our DFT code", "energy_above_hull_meV_per_atom": 0, "magnetic_order_without_4f_moments": "none"}, "notes_on_the_results": {"notes": ["The crystal is so anisotropic that its polycrystal's shear modulus, and what follows from that, is only a rough guide.", "The remaining notes are on the crystal's structure and ground state.", "Only estimates put some other structures of this formula higher, so one may still be lower. They rest partly on a stored DFT result in our DFT code's r²SCAN+rVV10, shifted by a fit to the scale of our DFT code's r²SCAN, and partly on structures that a learned potential relaxed, and DFT didn't."]}, "run_times": {"this_property": ["Our DFT code, r²SCAN relaxation in a fixed cell for the elastic constants, 2 runs (12 atoms, 5×5×5 k-mesh, 5 steps): 12 to 14 s each on 16 vCPUs (AMD EPYC).", "Our DFT code, r²SCAN relaxation in a fixed cell for the elastic constants, 2 runs (12 atoms, 5×5×5 k-mesh, 4 steps): 19 to 21 s each on 4 vCPUs (AMD EPYC).", "Together these used 9.6 vCPU-minutes."]}}